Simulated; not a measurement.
{"formula": "LiAgMnCl6", "space_group": "P-31c", "property": "magnetic ground state among collinear orders", "method": {"name": "r²SCAN+U (U = 1.7 eV on Mn)", "program": "dft", "known_error": "On oxides and halides with a U in our tests, it told rightly whether a magnet has a net moment or is an antiferromagnet in 158 of 184, missed measured ordered moments by 0.3 μB on average, and gave an order to 10 of 11 that really have none. Its competing phases and elements may have used any of our builds. Put on one zero, their energies agreed within 0.13 meV per atom in nine of ten, but about one magnetic run in fifty ended in another state."}, "notes": ["The moments are spins alone, and a site's is that within a sphere whose radius is about 0.4 of its atom's shortest bond.", "In our tests on five chlorides and bromides, the gap in r²SCAN with a U was up to 1.5 eV too narrow."], "caution": "Some of these results are doubtful; see the notes after them.", "structure": {"cell": {"a": 6.222, "c": 11.49}, "sites": [["Li", "2c", "1/3", "2/3", 0.25], ["Ag", "2b", 0, 0, 0], ["Mn", "2d", "2/3", "1/3", 0.25], ["Cl", "12i", 0.0239, 0.3653, 0.6333]], "relaxed_in": "r²SCAN+U (U = 1.7 eV on Mn)", "starting_structure": "a calculated one from the Alexandria database"}, "values": {"magnetic_order": "ferromagnetic", "kind_of_order_is_decided_in_this_method": false, "net_moment_μB_per_formula_unit": 3.0, "magnetisation_T": 0.18, "site_moments_μB": {"Ag": -0.15, "Mn": 3.44, "Cl": -0.08}, "list_of_orders": [{"order": "parallel spins", "energy_meV_per_magnetic_atom": 0}, {"order": "spins opposed in none of the Mn–Mn pairs at 6.22 Å and half at 6.78 Å", "energy_meV_per_magnetic_atom": 1.1}, {"order": "spins opposed in none of the Mn–Mn pairs at 6.22 Å and all at 6.78 Å", "energy_meV_per_magnetic_atom": 2.2}, {"order": "spins opposed in 2/3 of the Mn–Mn pairs at 6.22 Å and 1/3 at 6.78 Å", "energy_meV_per_magnetic_atom": 4.0}]}, "ground_state": {"method": "r²SCAN+U", "program": "dft", "energy_above_hull_meV_per_atom": 33}, "notes_on_the_results": {"notes": ["By their coarse meshes of k-points, the list's energies can be several meV off.", "The magnetic order is undecided, since the lowest states are too close to rank with confidence. One of them has opposed spins and no net moment, and the values are for another.", "This is the lowest state found from six collinear starts. The list's distances and energies, per Mn, are from rougher runs with fewer k-points, on the structure relaxed from parallel spins. With the full k-points, and relaxed only where that promised a gain, the best other state lies 0.8 meV per Mn higher. The gap depends on the order: in r²SCAN+U and on the same k-points, another state, with opposed spins and no net moment, has a gap that is 0.14 eV wider. The list leaves out further states, from +7.4 up.", "The electrons with a U may settle in several states, and this is the lowest that a search found in this cell."]}}